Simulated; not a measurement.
{"formula": "Ba2TiO3(TeO3)", "space_group": "R3", "property": "effective masses", "method": {"name": "r²SCAN without spin–orbit coupling or phonons, as the bare bands' conductivity masses, averaged over each edge's carriers at 300 K", "program": "The DFT code and BoltzTraP2 26.3.1", "known_error": "In our tests against HSE06 with spin–orbit coupling, r²SCAN's mean masses were 8% off for the electrons of 12 semiconductors and 13% off for the holes of nine, which were mostly too light."}, "notes": ["A carrier's mass is the harmonic mean over directions.", "The distance to the next band is the least at one k-point, among the states within 0.1 eV of the edge.", "A density-of-states mass gives the effective density of states at 300 K, and can lie under the conductivity mass where a band isn't parabolic.", "Spin–orbit coupling on its heavy atoms can change the masses markedly.", "Coordinates of k are in the reciprocal axes of the conventional cell.", "The remaining notes are on the crystal's structure and ground state.", "The gap in r²SCAN is typically 20 to 30% too narrow, by our tests."], "structure": {"cell": {"a": 5.92, "c": 15.01}, "sites": [["Ba", "3a", 0, 0, 0], ["Ba", "3a", 0, 0, 0.4925], ["Ti", "3a", 0, 0, 0.7446], ["Te", "3a", 0, 0, 0.2422], ["O", "9b", 0.1521, 0.8125, 0.842], ["O", "9b", 0.1506, 0.3578, 0.3545]], "relaxed_in": "r²SCAN", "starting_structure": "a calculated one from the Alexandria database"}, "values": {"electron_mass_mₑ": 1.9, "electron_masses_by_direction_mₑ": {"in the ab plane": 1.8, "along c": 1.9}, "electron_density_of_states_mass_mₑ": 1.7, "effective_density_of_conduction_states_at_300_K_per_cm3": 5.4e+19, "conduction_bottom_at": "Γ", "distance_to_the_next_conduction_band_eV": 0.2, "hole_mass_mₑ": 0.89, "hole_masses_by_direction_mₑ": {"in the ab plane": 0.91, "along c": 0.86}, "hole_density_of_states_mass_mₑ": 0.86, "effective_density_of_valence_states_at_300_K_per_cm3": 2e+19, "valence_top_at": "zone-boundary point k = (0, 0, 1.5)", "distance_to_the_next_valence_band_eV": 1.59}, "ground_state": {"method": "r²SCAN", "program": "dft", "energy_above_hull_meV_per_atom": 102, "magnetic_order": "none"}, "run_times": {"this_property": ["r²SCAN single point with band energies, 2 runs (10 atoms, 4×4×4 k-mesh): 13 s (bands at 131 k-points) and 16 s (bands at 60 k-points) on 4 vCPUs (AMD EPYC).", "r²SCAN single point with band energies, 3 runs (10 atoms, 4×4×4 k-mesh): from 11 s (bands at 294 k-points) to 14 s (bands at 320 k-points) on 16 vCPUs (AMD EPYC), summing to 38 s.", "BoltzTraP2, band interpolation and Boltzmann transport (10 atoms, 4 bands, 445 irreducible k-points): 8 s on 4 vCPUs (AMD EPYC).", "Together these used 13 vCPU-minutes."]}}